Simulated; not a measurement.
{"formula": "La3Co4Zn2", "space_group": "C2/m", "property": "magnetic moments under pressure", "method": {"name": "r²SCAN, from cells of slightly less and more volume with the shape and atoms relaxed, at 0 K", "program": "dft", "known_error": "In our tests of r²SCAN on three strongly magnetic metals, the net moment's fall with pressure was within 12% of the measured one in two of them, but three times too small in YFe₂, and in 29 crystals whose d ln m/d ln V was 1 or more, another meta-GGA found no magnetic order in half, and typically differed by a factor of two in the rest."}, "notes": ["The remaining notes are on the crystal's structure and ground state.", "r²SCAN puts the magnetic metals Cr, Fe and Co too low in energy beside many of their compounds, so one that has been made can seem unstable, most of all where that element is among its competing phases.", "r²SCAN can give a metal moments that are too large, or that the real one lacks, and can choose the wrong order."], "structure": {"cell": {"a": 10.511, "b": 4.326, "c": 8.066, "beta": 102.53}, "sites": [["La", "2a", 0, 0, 0], ["La", "4i", 0.372, 0, 0.6185], ["Co", "4i", 0.0751, 0, 0.6335], ["Co", "4i", 0.234, 0, 0.9135], ["Zn", "4i", 0.3299, 0, 0.2193]], "relaxed_in": "r²SCAN", "starting_structure": "a calculated one from the Alexandria database"}, "values": {"log_moment_slope_with_log_volume": 1.57, "hydrostatic_bulk_modulus_GPa": 67.5}, "ground_state": {"method": "r²SCAN", "program": "dft", "energy_above_hull_meV_per_atom": 98, "magnetic_order": "antiferromagnetic"}, "notes_on_the_results": {"notes": ["With 2% less and more volume (steps of 0.02 in ln V), and the shape and atoms relaxed, in the same magnetic order, the pressure changes by +1.40 and −1.30 GPa, which is a bulk modulus of 67.5 GPa. Each 1% of volume changes a by 0.61%, b by 0.27% and c by 0.12%, and the angles too.", "The integral of the spin density's size, which is 0.91 μB per atom, changes by −3.29% when squeezed and by +2.99% when stretched, so d ln m/d ln V is 1.57."]}, "run_times": {"this_property": ["r²SCAN relaxation in a fixed cell, 9 runs (18 atoms, 288 k-points, spin-polarised): from 66 s (2 steps) to 4.7 min (4 steps) on 16 vCPUs, summing to 20 min."]}}